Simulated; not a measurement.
{"formula": "Li2YPuO6", "space_group": "R-3", "property": "refractive index and optical absorption", "method": {"name": "r²SCAN by independent particles, moved to HSE06's gap, without excitons, local fields, phonons or spin–orbit coupling", "program": "dft", "known_error": "We have no test on magnets, and in our tests on 54 other crystals with direct gaps over 1.2 eV, it missed the refractive index measured below the gap by 3% on average."}, "notes": ["In a magnet one shift for all transitions is crude, and those within an ion's own shell, which colour many such crystals, are missing. With Pu, spin–orbit coupling could lower the edge by anything from almost nothing to about 1.2 eV, and no value from this spectrum is corrected for that. If p, d or f levels of Pu form a band edge, spin–orbit coupling mixes them, which can brighten a weak or forbidden transition, though not one that parity forbids. r²SCAN misplaces the f levels of Pu, so the transitions from or to them are unreliable.", "Spin–orbit coupling, which is left out, splits a partly filled f shell, and may change the gap and this spectrum markedly.", "The onsets share the error of HSE06's gap. We have no test on such magnets, and in our tests on four magnetic dioxides of actinides HSE06 missed the measured gap by 0.3 eV on average.", "The remaining notes are on the crystal's structure and ground state.", "A partly filled 5f shell has several states in r²SCAN, and a calculation can end in one that is up to 0.1 eV per atom above the lowest, with another gap and another ranking of the magnetic orders.", "r²SCAN puts the filled 5f levels of plutonium too high and the empty ones too low, so the real gap may be much wider than r²SCAN's, as it was by 1.5 to 2 eV in our tests of three dioxides.", "With spin–orbit coupling a gap in r²SCAN is usually too narrow, so it needn't be nearer the real one than the gap without.", "r²SCAN can choose the wrong magnetic order, or give one to a crystal that really has none."], "caution": "The crystal's structure or ground state is in some doubt; see the notes after the results.", "structure": {"cell": {"a": 5.279, "c": 15.405}, "sites": [["Li", "6c", 0, 0, 0.2018], ["Y", "3a", 0, 0, 0], ["Pu", "3b", 0, 0, 0.5], ["O", "18f", 0.0094, 0.3627, 0.2388]], "relaxed_in": "r²SCAN", "starting_structure": "a calculated one from the Alexandria database"}, "values": {"refractive_index_at_long_wavelengths": 2.17, "electronic_permittivity": 4.7, "refractive_index_at_589_nm": 2.28, "refractive_index_at_589_nm_by_polarisation": {"across c": 2.3, "along c": 2.25}, "birefringence_at_long_wavelengths": 0.034, "birefringence_at_589_nm": 0.047, "abbe_number": 12, "onset_of_direct_absorption_at_1_per_μm_eV": 3.39, "onset_above_band_gap_eV": 0.09, "onset_of_direct_absorption_at_10_per_μm_eV": 3.53, "direct_absorption_at_589_nm_per_μm": 0, "efficiency_of_an_ideal_solar_cell_0.5_μm_thick_by_direct_absorption_percent": 1.7}, "ground_state": {"method": "r²SCAN", "program": "dft", "energy_above_hull_meV_per_atom": 53, "magnetic_order": "antiferromagnetic"}, "notes_on_the_results": {"notes": ["Every transition is moved up by 1.19 eV, which makes the least direct gap 3.37 eV, as in HSE06. The band gap in HSE06 is 3.30 eV, and without phonons nothing is absorbed between the two.", "The transition across r²SCAN's least direct gap is forbidden or nearly so: its Kane energy 2|p|²/m is under 0.01 eV. The first transition at that point whose mean Kane energy is 1 eV or more lies 2.64 eV higher.", "The polarisations' onsets lie close together: their spread, from where one reaches 1 per μm to where all do, is 0.01 eV.", "Up to 10 eV, the mean ε₂, smoothed by 0.1 eV, has peaks of 5.4 at 4.0 eV, 6.1 at 6.3 eV, 5.3 at 7.1 eV and 4.3 at 8.7 eV.", "The remaining notes are on the crystal's structure and ground state.", "The ground state's moments on plutonium are the spins alone, without the orbital moments that spin–orbit coupling brings. The real moments on plutonium, and their order, may be quite different, or they may vanish."]}, "run_times": {"this_property": ["HSE06 single point with band energies, 2 runs (20 atoms, 32 k-points, bands at 2 k-points, spin-polarised): 2.7 to 3.5 min each on 16 vCPUs.", "PBEsol+U single point, 2 runs (20 atoms, 16 k-points, spin-polarised): 8 to 10 s each on 4 vCPUs (Intel Xeon).", "PBEsol+U search for the lowest filling of the orbitals (20 atoms, 16 k-points, spin-polarised, light settings): 18 s on 4 vCPUs (Intel Xeon).", "r²SCAN single point with independent-particle optics, 2 runs (20 atoms, 196 k-points, spin-polarised): 29 s (1 k-point for the optics, 62 empty bands) and 10 min (90 empty bands, k·p interpolation between the k-points) on 16 vCPUs.", "Together these used 4.6 vCPU-hours."]}}